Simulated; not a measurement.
{"formula": "MnB4", "space_group": "Pnnm", "property": "the elastic constants, and the bulk, shear and Young's moduli, in a hybrid", "method": {"name": "small strains in a hybrid, starting from the crystal as relaxed in r²SCANh", "program": "dft", "run_in": "r²SCANh", "in_general": "The crystal is strained slightly along each independent direction, in the hybrid that relaxed it and its own magnetic order. Each cell's atoms are relaxed on a coarse k-mesh, and r²SCAN's change of stress on a fine one corrects for that, except in a magnetic or correlated insulator, or where a strain nearly closes r²SCAN's gap. The moduli are Hill's means at 0 K. The DFT code relaxes the crystal and each strained cell's atoms, and gives the stresses. Our own scripts combine them and fit the constants.", "caveats": ["Those differ slightly, which adds to the error of any difference between the runs, and can by itself fail a check."]}, "caution": "Some of these results are doubtful; see the notes after them.", "values": {"bulk_modulus_in_GPa": 286, "shear_modulus_in_GPa": 275, "Young's_modulus_in_GPa": 626}, "structure": {"cell": {"a": 4.572, "b": 5.328, "c": 2.932}, "sites": [["Mn", "2a", 0, 0, 0], ["B", "4g", 0.1662, 0.3709, 0], ["B", "4g", 0.2358, 0.6845, 0]], "relaxed_in": "r²SCANh", "starting_structure": "a calculated one from the Materials Project"}, "notes_on_the_results": {"notes": ["The DFT code strained the relaxed crystal in r²SCANh. Its largest moment is 0.84 μB. Its stresses are corrected for a coarse k-mesh by runs of r²SCAN. r²SCAN has next to no gap there, so a second coarse mesh checks that correction. With unscreened exchange a metal's shear constants may be further off. HSE06 is poor for d metals. In a magnetic alloy or element, r²SCANh has several states of the d orbitals, and one of lower symmetry may lie below this one. In our tests in HSE06 one did in four of eight such metals, by 0.04 to 0.21 eV per atom.", "Elastic constants in GPa (atoms relaxed under strains of about 2%, x along a and y in the plane of a and b, averaged over magnetic domains): C₁₁ = 577, C₁₂ = 80.6, C₁₃ = 104, C₂₂ = 961, C₂₃ = 84.7, C₃₃ = 557, C₄₄ = 262, C₅₅ = 269, C₆₆ = 261.", "A polycrystal, by Hill's mean: bulk modulus 286 GPa, shear modulus 275 GPa, Young's modulus 626 GPa, Poisson's ratio 0.14.", "With 144 k-points on the coarse mesh in place of 96, the bulk and shear moduli are 286 and 276 GPa, and single strains' stiffnesses move by up to 1%.", "Held at r²SCANh's lattice and not its own, and with its atoms relaxed, r²SCAN gives a bulk modulus of 289 GPa and a shear modulus of 268 GPa."], "on_the_method": {"caveats": ["The DFT code strained the relaxed crystal in r²SCANh. Its largest moment is 0.84 μB. Its stresses are corrected for a coarse k-mesh by runs of r²SCAN.", "With 144 k-points on the coarse mesh in place of 96, the bulk and shear moduli are 286 and 276 GPa, and single strains' stiffnesses move by up to 1%.", "r²SCAN has next to no gap there, so a second coarse mesh checks that correction. With unscreened exchange a metal's shear constants may be further off. HSE06 is poor for d metals. In a magnetic alloy or element, r²SCANh has several states of the d orbitals, and one of lower symmetry may lie below this one. In our tests in HSE06 one did in four of eight such metals, by 0.04 to 0.21 eV per atom."]}}, "run_times": {"this_calculation": ["r²SCAN relaxation in a fixed cell for the elastic constants, 9 runs (20 atoms, 11×11×11 k-mesh, spin-polarised): from 4.7 min (4 steps) to 12 min (5 steps) on 16 vCPUs, summing to 76 min.", "r²SCANh relaxation in a fixed cell for the elastic constants, 9 runs (20 atoms, 96 k-points, spin-polarised): from 6.8 min (3 steps) to 16 min (4 steps) on 16 vCPUs, summing to 99 min.", "r²SCAN single point for the elastic constants, 17 runs (20 atoms, spin-polarised): from 6 s (96 k-points) to 25 s (144 k-points) on 16 vCPUs, summing to 3.3 min.", "r²SCAN single point for the elastic constants, 9 runs (20 atoms, 11×11×11 k-mesh, spin-polarised): 1.8 to 3.5 min each on 16 vCPUs, summing to 23 min.", "r²SCANh single point for the elastic constants, 8 runs (20 atoms, 144 k-points, spin-polarised): 4.7 to 15 min each on 16 vCPUs, summing to 72 min.", "Together these used 73 vCPU-hours."]}}